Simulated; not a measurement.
{"material": "P-6m2 WN(10-12) on Pnma ZrPtGe(100)", "family": "joints between two conductors", "design": {"substrate": "ZrPtGe", "film": "WN", "fit": 1}, "method": "One abrupt interface between two stoichiometric slabs in vacuum, at 0 K, with the film strained to the substrate. Indices are on the axes of each space group's standard setting. Each crystal was relaxed beforehand in r²SCAN+rVV10 in VASP. The learned potential PET-MAD ranked its faces and endings, and with D3 chose the arrangement, and but for magnetic metals and some other magnets set the film's thinning and inner displacements and each slab's far face, which DFT holds as they are. r²SCAN+rVV10 in our DFT code (PAW, 480 eV, dipole correction) relaxed up to 6 Å on each side of the interface, and the same atoms of each slab alone, for up to three pairs of endings. The values are those of the pair with the highest work of separation less the cost of its two cuts, which is the potential's less what the bare slabs gain in DFT. That pair's bare film is then compared, by its shape, with a table, made once beforehand, of the substrates that this library's calculations relaxed for the same cut of its face. Here the most like of them lies clearly above the lowest in a cell that tiles this one, of those with no more paired anions. So the film is also started from that lowest slab, strained to fit, and relaxed and run in the same way as the search's. It ends 0.57 J/m² lower, so the work of separation, the film's bare levels and the contact potential are that film's.", "check_against_measurements": {"summary": "The works were compared with published values for 30 pairs. The 6 pairs of solid elements, whose values rest on estimated surface energies, were 0.27 J/m² off (root mean square), but the 24 of a metal on a carbide, nitride or boride, mostly measured as liquid drops and then raised by 28% (the median by which the solid metals' calculated surface energies exceed their liquids' measured surface tensions), were 1.3 J/m² too high on average, and their differences hardly beat predicting none (1.15 against 1.26 J/m²). The work functions of 41 faces, nearly all of elements, were 0.31 eV off, and 0.11 eV too low on average. Works between other compounds, and the distance, are unchecked. About a fifth of the library was added after this comparison: most of its magnets, ordered alloys and semimetals, every crystal of over 24 atoms, and those with Pr, Nd or a noble gas.", "properties": {"work of separation": {"bar": "missed, with an error in a change of 1.18 J/m², against a bar of 0.45 and 1.44 for predicting no change", "least_change_taken_as_resolved": "1.45 J/m²"}, "contact potential": {"bar": "missed, with an error in a change of 0.41 eV, against a bar of 0.30 and 0.82 for predicting no change", "least_change_taken_as_resolved": "0.45 eV"}}}, "warnings": ["Nothing tests how far the two crystals would react in time, or whether this interface could be grown. Other faces, endings or oxygen contents can give very different values."], "caution": "Some of these results are doubtful; see the notes after them.", "substrate": {"formula": "ZrPtGe", "space_group": "Pnma", "lattice_lengths_A": [6.677, 3.977, 7.685], "face": "(100)", "cells_in_the_ending": 1, "outer_planes_before_relaxing": "Zr, Zr at 0.4 Å, Pt at 1.1 Å, Ge₂ at 1.9 Å", "on_the_relaxed_bare_face": "each element's outermost atom lies at a depth of 0.0 Å for Zr, 0.9 Å for Pt and 1.4 Å for Ge", "bare_work_function_eV": 3.66}, "film": {"formula": "WN", "space_group": "P-6m2", "lattice_lengths_A": [2.845, 2.845, 2.888], "face": "(10-12)", "cells_in_the_ending": 1, "outer_planes_before_relaxing": "W, N at 0.8 Å, W at 1.2 Å, N at 2.1 Å", "on_the_relaxed_bare_face": "each element's outermost atom lies at a depth of 0.0 Å for N and 1.0 Å for W", "note": "The lattice lengths are the unstrained crystal's, and the bare levels the strained film's.", "bare_work_function_eV": 4.69}, "fit": "4 cells of WN(10-12) on 2 of ZrPtGe(100), with [14-5-3] along [001], in 61.1 Å² and 128 atoms; the film is strained by −1.3% and −4.7% in the plane and +3.3% along its normal", "values": {"work_of_separation_J_per_m2": 3.86, "shortest_distance_across_A": 2.36, "contact_potential_eV": 1.04}, "standard_errors": {}, "definitions": {"work_of_separation_J_per_m2": "The energy to part the interface into two relaxed slabs, with the film still strained.", "shortest_distance_across_A": "The shortest distance between an atom of the substrate and one of the film.", "contact_potential_eV": "The film's work function less the substrate's, on the bare faces that join."}, "search": ["the learned potential PET-MAD, with D3's dispersion, relaxed 48 placings of 3 pairs of endings, and has a work of separation of 4.72 J/m² for this one, against its own bare slabs", "ZrPtGe ends, before relaxing and in one cell of its face, in Zr, Zr at 0.4 Å, Pt at 1.1 Å, Ge₂ at 1.9 Å", "WN ends, before relaxing and in one cell of its face, in W, N at 0.8 Å, W at 1.2 Å, N at 2.1 Å"], "other_endings": ["with ZrPtGe ending in Zr, Pt at 0.8 Å, Ge₂ at 1.5 Å, Pt at 2.2 Å, the search's own cells rank 0.30 J/m² behind in the same DFT, and that pair was taken no further", "with ZrPtGe ending in Pt, Ge₂ at 0.7 Å, Pt at 1.4 Å, Zr at 2.2 Å, the search's own cells rank 0.96 J/m² behind in the same DFT, and that pair was taken no further"], "bonding": "shortest distance across 2.36 Å (N–Zr, the film's atom first); contacts within 1.17 times their covalent radii and 0.7 Å of both atoms' shortest: N–Zr 6.5 per nm² at 2.36–2.45 Å, W–Ge 6.5 per nm² at 2.57–2.84 Å, W–Pt 3.3 per nm² at 2.65–2.97 Å, W–Zr 13.1 per nm² at 2.76–3.04 Å", "structure": {"cell_A": [[0.0, 7.685, 0.0], [-7.955, 0.0, 0.0], [0.0, 0.0, 40.32]], "symbols": "Pt Ge Ge Pt Zr Zr Pt Ge Ge Pt Zr Zr Pt Ge Ge Pt Zr Zr Pt Ge Ge Pt Zr Zr Pt Ge Ge Pt Zr Zr Pt Ge Ge Pt Zr Zr Pt Ge Ge Pt Zr Zr Pt Ge Ge Pt Zr Zr N W N W N W N W N W N W N W N W N W N W N W N W N W N W N W N W N W N W N W N W N W N W N W N W N W N W N W N W N W N W N W N W N W N W N W N W N W N W N W N W", "substrate_atoms": 48, "positions_from_the_learned_potential_A": [[-2.98, 4.28, 7.45], [-0.99, 2.73, 7.33], [-2.98, 6.88, 7.63], [-1.0, 0.49, 8.54], [-0.99, 5.32, 9.1], [-2.98, 2.36, 9.44], [-2.98, 7.16, 10.34], [-0.99, 0.92, 11.01], [-2.98, 4.74, 11.06], [-0.99, 3.33, 11.71], [-0.99, 6.28, 12.5], [-2.98, 1.4, 12.86], [-2.98, 4.34, 13.65], [-1.0, 2.96, 14.28], [-2.96, 6.78, 14.38], [-0.99, 0.53, 14.97], [-1.05, 5.27, 15.91], [-2.89, 2.29, 16.25], [-2.91, 7.17, 16.94], [-1.02, 0.95, 17.92], [-2.92, 4.8, 18.5], [-0.9, 3.41, 18.45], [-0.61, 6.44, 19.54], [-3.16, 1.51, 19.58], [-6.96, 4.28, 7.45], [-4.97, 2.73, 7.33], [-6.96, 6.88, 7.63], [-4.97, 0.49, 8.54], [-4.97, 5.32, 9.1], [-6.96, 2.36, 9.44], [-6.96, 7.16, 10.34], [-4.97, 0.92, 11.01], [-6.96, 4.74, 11.06], [-4.97, 3.33, 11.71], [-4.97, 6.28, 12.5], [-6.96, 1.4, 12.86], [-6.96, 4.34, 13.65], [-4.96, 2.88, 14.33], [-6.97, 6.76, 14.37], [-4.96, 0.49, 15.08], [-4.94, 5.29, 15.7], [-7.05, 2.43, 16.19], [-7.06, 7.37, 16.89], [-6.21, 1.37, 18.71], [-6.99, 4.91, 17.66], [-4.83, 3.33, 17.68], [-4.99, 6.63, 18.52], [-5.92, 3.88, 20.01], [-0.46, 1.47, 32.99], [-2.27, 1.6, 32.25], [-3.75, 0.22, 31.8], [-5.7, 0.22, 31.16], [-1.25, 0.69, 30.6], [-3.25, 0.67, 29.79], [-4.73, 6.93, 29.46], [-2.72, 3.1, 28.56], [-2.24, 7.42, 28.13], [-4.23, 7.41, 27.27], [-1.76, 2.13, 26.85], [-3.73, 2.14, 25.99], [-3.24, 6.47, 25.57], [-1.25, 2.61, 24.73], [-2.77, 1.17, 24.33], [-4.72, 1.19, 23.43], [-0.26, 1.68, 23.05], [-2.23, 1.68, 22.23], [-3.69, 0.3, 21.72], [-5.71, 0.22, 20.94], [-6.42, 7.23, 32.99], [-0.28, 7.37, 32.25], [-1.76, 5.99, 31.8], [-3.71, 5.98, 31.16], [-7.22, 6.45, 30.6], [-1.26, 6.44, 29.79], [-2.74, 5.01, 29.46], [-0.73, 1.17, 28.56], [-0.25, 5.5, 28.13], [-2.24, 5.49, 27.27], [-7.72, 0.21, 26.85], [-1.74, 0.21, 25.99], [-1.25, 4.55, 25.57], [-7.22, 0.7, 24.73], [-0.78, 6.93, 24.32], [-2.72, 6.95, 23.4], [-6.21, 7.46, 23.09], [-0.21, 7.44, 22.21], [-1.65, 6.03, 21.71], [-3.69, 5.96, 20.89], [-4.44, 5.31, 32.99], [-6.25, 5.44, 32.25], [-7.72, 4.07, 31.8], [-1.72, 4.06, 31.16], [-5.23, 4.53, 30.6], [-7.22, 4.52, 29.79], [-0.75, 3.09, 29.46], [-6.7, 6.94, 28.56], [-6.22, 3.58, 28.13], [-0.25, 3.57, 27.27], [-5.73, 5.98, 26.85], [-7.7, 5.97, 25.98], [-7.23, 2.63, 25.56], [-5.22, 6.46, 24.73], [-6.73, 5.02, 24.29], [-0.73, 5.02, 23.4], [-4.23, 5.53, 23.04], [-6.21, 5.55, 22.17], [-7.66, 4.06, 21.73], [-1.77, 4.04, 20.92], [-2.45, 3.39, 32.99], [-4.26, 3.52, 32.25], [-5.73, 2.14, 31.8], [-7.69, 2.14, 31.16], [-3.24, 2.61, 30.6], [-5.23, 2.59, 29.79], [-6.71, 1.17, 29.46], [-4.71, 5.02, 28.56], [-4.23, 1.66, 28.13], [-6.22, 1.65, 27.27], [-3.75, 4.05, 26.85], [-5.71, 4.06, 25.97], [-5.23, 0.71, 25.57], [-3.23, 4.54, 24.72], [-4.75, 3.1, 24.31], [-6.73, 3.09, 23.42], [-2.23, 3.6, 23.06], [-4.2, 3.59, 22.2], [-5.71, 2.2, 21.79], [-7.81, 2.01, 20.83]], "relaxed_positions_A": [[-2.98, 4.28, 7.45], [-0.99, 2.73, 7.33], [-2.98, 6.88, 7.63], [-1.0, 0.49, 8.54], [-0.99, 5.32, 9.1], [-2.98, 2.36, 9.44], [-2.98, 7.16, 10.34], [-0.99, 0.92, 11.01], [-2.98, 4.74, 11.06], [-0.99, 3.33, 11.71], [-0.99, 6.28, 12.5], [-2.98, 1.4, 12.86], [-2.98, 4.34, 13.65], [-1.01, 2.95, 14.29], [-2.97, 6.78, 14.38], [-0.99, 0.5, 14.95], [-1.05, 5.27, 15.9], [-2.89, 2.24, 16.25], [-2.94, 7.14, 16.96], [-1.03, 0.93, 17.91], [-2.9, 4.82, 18.48], [-0.93, 3.37, 18.5], [-0.57, 6.46, 19.56], [-3.13, 1.37, 19.65], [-6.96, 4.28, 7.45], [-4.97, 2.73, 7.33], [-6.96, 6.88, 7.63], [-4.97, 0.49, 8.54], [-4.97, 5.32, 9.1], [-6.96, 2.36, 9.44], [-6.96, 7.16, 10.34], [-4.97, 0.92, 11.01], [-6.96, 4.74, 11.06], [-4.97, 3.33, 11.71], [-4.97, 6.28, 12.5], [-6.96, 1.4, 12.86], [-6.96, 4.34, 13.65], [-4.96, 2.87, 14.34], [-6.97, 6.75, 14.36], [-4.97, 0.46, 15.06], [-4.94, 5.28, 15.72], [-7.06, 2.41, 16.18], [-7.06, 7.34, 16.89], [-6.2, 1.34, 18.71], [-7.02, 4.86, 17.66], [-4.8, 3.32, 17.68], [-5.03, 6.56, 18.54], [-5.94, 3.85, 20.0], [-0.45, 1.42, 33.07], [-2.26, 1.56, 32.33], [-3.73, 0.18, 31.88], [-5.69, 0.17, 31.24], [-1.24, 0.64, 30.69], [-3.23, 0.63, 29.87], [-4.71, 6.89, 29.54], [-2.71, 3.05, 28.64], [-2.23, 7.37, 28.22], [-4.21, 7.36, 27.35], [-1.74, 2.09, 26.93], [-3.73, 2.11, 26.02], [-3.25, 6.44, 25.6], [-1.25, 2.59, 24.79], [-2.76, 1.15, 24.36], [-4.71, 1.19, 23.43], [-0.23, 1.68, 23.1], [-2.2, 1.67, 22.3], [-3.67, 0.29, 21.71], [-5.69, 0.19, 20.95], [-6.41, 7.19, 33.07], [-0.27, 7.32, 32.33], [-1.74, 5.94, 31.88], [-3.7, 5.94, 31.24], [-7.21, 6.4, 30.69], [-1.24, 6.39, 29.87], [-2.72, 4.97, 29.54], [-0.72, 1.13, 28.64], [-0.24, 5.45, 28.22], [-2.23, 5.44, 27.35], [-7.71, 0.17, 26.93], [-1.74, 0.18, 26.03], [-1.25, 4.53, 25.63], [-7.22, 0.66, 24.79], [-0.79, 6.92, 24.34], [-2.72, 6.94, 23.43], [-6.21, 7.46, 23.1], [-0.22, 7.44, 22.26], [-1.59, 6.02, 21.64], [-3.61, 5.96, 20.91], [-4.42, 5.27, 33.07], [-6.23, 5.4, 32.33], [-7.71, 4.02, 31.88], [-1.71, 4.02, 31.24], [-5.22, 4.48, 30.69], [-7.21, 4.47, 29.87], [-0.74, 3.05, 29.54], [-6.68, 6.89, 28.64], [-6.21, 3.53, 28.22], [-0.24, 3.52, 27.35], [-5.72, 5.93, 26.93], [-7.69, 5.94, 26.03], [-7.22, 2.61, 25.59], [-5.24, 6.43, 24.77], [-6.74, 5.01, 24.3], [-0.72, 5.02, 23.42], [-4.23, 5.53, 23.02], [-6.21, 5.54, 22.21], [-7.65, 4.05, 21.74], [-1.74, 4.02, 20.94], [-2.43, 3.35, 33.07], [-4.24, 3.48, 32.33], [-5.72, 2.1, 31.88], [-7.68, 2.09, 31.24], [-3.23, 2.56, 30.69], [-5.22, 2.55, 29.87], [-6.7, 1.12, 29.54], [-4.7, 4.97, 28.64], [-4.22, 1.61, 28.22], [-6.2, 1.6, 27.35], [-3.73, 4.01, 26.93], [-5.7, 4.03, 26.01], [-5.23, 0.69, 25.62], [-3.26, 4.51, 24.78], [-4.75, 3.09, 24.31], [-6.71, 3.1, 23.43], [-2.22, 3.61, 23.09], [-4.19, 3.58, 22.21], [-5.73, 2.21, 21.78], [-7.77, 1.99, 20.88]], "largest_force_eV_per_A": 0.041}, "notes_on_the_results": {"warnings": ["The joined cell has rearranged, moving an atom of Zr in ZrPtGe by 2.7 Å, and another search could end elsewhere.", "Alone, the slab of WN has rearranged, moving an atom of N by 1.6 Å. Its bare levels are that slab's, and the work is measured against it.", "The joined cell is the search's own, and wasn't started again from the lower bare film, so it may not be the lowest. A lower one would have a higher work, and could have another line-up and dipole.", "The comparison with measurements had each search's own bare slabs and joined cell, so it doesn't test a work that is found this way."]}, "run_times": ["structure search with the learned potential PET-MAD and D3 (128 atoms): 269 s on 16 vCPUs (AMD EPYC).", "r²SCAN+rVV10 relaxation of a slab in our DFT code, 6 runs (48 to 128 atoms): 102 to 453 s each on 16 vCPUs (Intel Xeon).", "r²SCAN+rVV10 single point of a slab in our DFT code, 7 runs (48 to 128 atoms): 46 to 366 s each on 16 vCPUs (Intel Xeon).", "r²SCAN+rVV10 relaxation of a slab in our DFT code (48 atoms): 102 s on 16 vCPUs (Intel Xeon).", "r²SCAN+rVV10 relaxation of the film that starts from the table's slab in our DFT code (80 atoms): 62 s on 16 vCPUs (Intel Xeon).", "r²SCAN+rVV10 single point of the film that starts from the table's slab in our DFT code (80 atoms): 153 s on 16 vCPUs (Intel Xeon)."]}